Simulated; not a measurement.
{"formula": "MnPSe3", "space_group": "C2/m", "property": "lattice thermal conductivity", "of": {"temperature_K": 300}, "method": {"name": "the phonons' Boltzmann equation with three-phonon, four-phonon and isotope scattering but none by spins, and wave-like tunnelling between branches, on forces from r²SCAN+rVV10", "program": "The DFT code, phono3py 4.13 and FourPhonon 1.3, with our own scripts for the force constants", "known_error": "In our test of r²SCAN+rVV10 near 300 K on 14 crystals of layers or chains, and none of molecules, it was typically a factor of 1.4 from the measured value, and mostly too high. None of those was a metal or a magnet, or held hydrogen."}, "notes": ["The crystal is taken as perfectly ordered, and any mixing of its elements on one kind of site, as in a solid solution, would usually lower the conductivity, and greatly if their masses differ widely.", "The conductivity is a mean over directions, for the perfect lattice as it is at 0 K, whether or not that survives to this temperature.", "The force constants were fitted to the forces in 142 randomly displaced supercells, with Born charges found by perturbation theory with PBEsol+U, on the crystal as relaxed in that, with a U of 3.9 eV on Mn.", "Across weak bonds the value is the least sure: in three layered crystals, other random supercells moved it by 11 to 24%, and the ratio of the best direction to the worst by up to 37%.", "The forces are those of the antiferromagnetic state that was calculated, at 0 K. Heat that the spins carry is left out, and so is their scattering of phonons. That scattering would lower the lattice's part, above all where the spins are disordered. In our test at 300 K, MnF₂, MnO and MnTe, and NiO and Fe₂O₃ with a U, came out at 0.7 to 1.4 times their measured conductivities, but Cr₂O₃ at 3.4 times.", "The strongest bonds set the cubic forces' share, which says little of a loosely held atom.", "The carriers' medians are weighted by the heat that each mode carries, and that of the free path needn't be the product of the other two. These medians follow whichever modes still carry the heat, so more scattering can raise them.", "The carriers' speed along a direction is only its part that way, and the figures that name no direction are of the mean.", "Branches are counted from the lowest at each wavevector.", "The phonons' mesh has 990 wavevectors, and a listed mode's share of the heat is that of all its equivalent wavevectors together. The modes nearest Γ also stand for the longer waves that the mesh misses, so their shares, and those of the lowest frequencies, depend on the mesh.", "Tunnelling between branches is in the conductivity, and is left out of the shares of the heat and of the medians.", "An element's sites are numbered in the order in which the structure lists them.", "The heat capacity and the diffusivity too are the vibrations' alone.", "Wavevectors q are in the reciprocal axes of the conventional cell.", "The remaining notes are on the crystal's structure and ground state.", "Without a U, the gap in r²SCAN+rVV10 of a compound with moments on an open d shell can be several times too narrow.", "r²SCAN+rVV10 can choose the wrong magnetic order, or give one to a crystal that really has none."], "structure": {"cell": {"a": 6.347, "b": 11.002, "c": 7.074, "beta": 107.01}, "sites": [["Mn", "4g", 0, 0.1673, 0], ["P", "4i", 0.4463, 0, 0.8356], ["Se", "4i", 0.2483, 0, 0.2501], ["Se", "8j", 0.2483, 0.3336, 0.2515]], "relaxed_in": "r²SCAN+rVV10", "starting_structure": "a calculated one from the Open Quantum Materials Database"}, "values": {"conductivity_W_per_m_K": 3.6, "conductivity_by_axis_W_per_m_K": {"a": 4.8, "b": 4.5, "c": 1.6}, "principal_conductivities_W_per_m_K": [1.3, 4.5, 4.8], "isotopically_pure_conductivity_W_per_m_K": 3.6, "conductivity_in_100_nm_grains_W_per_m_K": 2.3, "conductivity_by_axis_within_one_100_nm_grain_W_per_m_K": {"a": 3.1, "b": 3.0, "c": 0.87}, "frequency_below_which_heat_is_carried_in_100_nm_grains_cm-1": {"50%": 45, "90%": 100}, "percent_of_heat_by_the_lowest_three_branches_in_100_nm_grains": 71, "lattice_thermal_diffusivity_mm2_per_s": 2.2, "isochoric_heat_capacity_MJ_per_m3_K": 1.61, "heat_carriers": {"median_free_path_nm": 48, "median_speed_km_per_s": 2.2, "median_lifetime_ps": 19, "percent_of_heat_capacity_that_carries_half_the_heat": 1.0}, "heat_carriers_along_the_best_direction": {"median_speed_km_per_s": 2.0, "median_lifetime_ps": 16, "percent_of_heat_capacity_that_carries_half_the_heat": 0.65}, "heat_carriers_along_the_worst_direction": {"median_speed_km_per_s": 1.6, "median_lifetime_ps": 53, "percent_of_heat_capacity_that_carries_half_the_heat": 0.1}, "frequency_below_which_heat_is_carried_cm-1": {"50%": 36, "90%": 75}, "percent_of_heat_by_frequency_cm-1": {"0 to 20": 14, "20 to 40": 42, "40 to 60": 23, "60 to 80": 11, "80 to 100": 3, "100 to 120": 1, "120 to 140": 2, "over 140": 3}, "percent_of_heat_by_branch": {"1": 24, "2": 26, "3": 29, "4": 11, "5": 0, "6": 1, "7 to 30": 9}, "modes_that_carry_the_most_heat": [{"branch": 3, "at": "q = (0, 1/5, 1/9)", "equivalent_wavevectors": 4, "frequency_cm-1": 28, "speed_km_per_s": 4.1, "lifetime_ps": 41, "percent_of_heat": 2.3}, {"branch": 3, "at": "q = (1/11, 0, 0)", "equivalent_wavevectors": 2, "frequency_cm-1": 22, "speed_km_per_s": 4.4, "lifetime_ps": 65, "percent_of_heat": 2.0}, {"branch": 3, "at": "q = (0, 1/5, 0)", "equivalent_wavevectors": 2, "frequency_cm-1": 27, "speed_km_per_s": 4.3, "lifetime_ps": 44, "percent_of_heat": 1.8}, {"branch": 3, "at": "q = (1/11, 1/5, 0)", "equivalent_wavevectors": 4, "frequency_cm-1": 34, "speed_km_per_s": 4.2, "lifetime_ps": 29, "percent_of_heat": 1.7}, {"branch": 3, "at": "q = (1/11, 1/5, −1/9)", "equivalent_wavevectors": 4, "frequency_cm-1": 35, "speed_km_per_s": 4.2, "lifetime_ps": 29, "percent_of_heat": 1.6}, {"branch": 3, "at": "q = (1/11, 0, −1/9)", "equivalent_wavevectors": 2, "frequency_cm-1": 22, "speed_km_per_s": 4.2, "lifetime_ps": 50, "percent_of_heat": 1.6}, {"branch": 1, "at": "q = (1/11, 0, −1/9)", "equivalent_wavevectors": 2, "frequency_cm-1": 13, "speed_km_per_s": 2.2, "lifetime_ps": 170, "percent_of_heat": 1.5}, {"branch": 1, "at": "q = (0, 1/5, 1/9)", "equivalent_wavevectors": 4, "frequency_cm-1": 16, "speed_km_per_s": 2.2, "lifetime_ps": 88, "percent_of_heat": 1.4}], "heat_capacity_weighted_anharmonic_linewidth_percent_of_frequency": 1.6, "cubic_forces_at_classical_thermal_displacements_percent_of_harmonic": 17, "four_phonon_percent_of_heat_carrying_phonons_scattering": 8, "tunnelling_percent_of_conductivity": 3}, "measured": ["Measured on MnPSe3 (R-3): thermal conductivity 7 W/(m K) (single crystal, in the basal plane, 295 K, steady-state heater and two thermocouples)."], "ground_state": {"method": "r²SCAN+rVV10", "program": "dft", "energy_above_hull_meV_per_atom": 0, "magnetic_order": "antiferromagnetic"}, "notes_on_the_results": {"notes": ["The direction of the lowest principal value lies 2° from the normal to a and b.", "The conductivity would be 10% higher without four-phonon scattering, and 1% lower in the relaxation-time approximation.", "Our own correction for the longest sound waves, which phono3py's mesh samples poorly, gives 10% of the conductivity.", "The grains' walls are taken to scatter every phonon. The conductivity in grains includes 0.12 W/(m K) of tunnelling, which was calculated again with the walls' scattering added to the modes' widths. The values by axis within one grain include tunnelling.", "Tunnelling isn't calculated again for the mean values without four-phonon scattering and with one isotope of each element, but is held at 0.12 W/(m K).", "By the fitted force constants, the lowest optical mode at Γ is 53 cm⁻¹, with 69% of its kinetic energy on Se (48% on Se2 and 21% on Se1) and 31% on Mn; and the lowest mode of the waves that double the cell, at q = (0, 0, 1/2), is 20 cm⁻¹, moving the atoms mostly along a, with 73% of its kinetic energy on Se (49% on Se2 and 24% on Se1) and 18% on Mn. Under 40 cm⁻¹ the fit can be off by tens of cm⁻¹, and can hide a weak instability. A mode can be low because its atoms are heavy, so these shares needn't show which atom is held most loosely.", "A separate calculation of its harmonic spectrum, by frozen waves, found no imaginary mode at its own wavevectors."]}, "run_times": {"this_property": ["Drawing of randomly displaced supercells: 2 s on 4 vCPUs (AMD EPYC).", "r²SCAN+rVV10 single point, 146 runs (spin-polarised): from 10 s (30 atoms, 9 k-points) to 2.7 min (50 atoms, 18 k-points) on 16 vCPUs, summing to 1.8 h.", "PBEsol+U single point (10 atoms, 45 k-points, spin-polarised): 22 s on 4 vCPUs (Intel Xeon).", "PBEsol+U relaxation (10 atoms, 45 k-points, spin-polarised, 8 steps): 65 s on 4 vCPUs (Intel Xeon).", "PBEsol+U relaxation (10 atoms, 160 k-points, spin-polarised, 2 steps): 30 s on 16 vCPUs (Intel Xeon).", "PBEsol+U single point with band energies, 3 runs (10 atoms, 160 k-points, spin-polarised): from 15 s (bands at 37 k-points) to 39 s (bands at 62 k-points) on 16 vCPUs, summing to 92 s.", "PBEsol+U single point with band energies, 2 runs (10 atoms, 160 k-points, bands at 10 k-points, spin-polarised): 63 to 89 s each on 4 vCPUs (Intel Xeon).", "PBEsol+U DFPT permittivity and Born charges with their ground state (10 atoms, 80 k-points, 7×7×7 k-mesh for the density and further k-points of its own for the field's response, spin-polarised): 6.0 min on 16 vCPUs (Intel Xeon).", "phono3py and FourPhonon, phonon Boltzmann transport with three-phonon scattering and randomly sampled four-phonon processes, after a fit of force constants to given forces (10 atoms, 990 three-phonon q-points): 4.3 min on 16 vCPUs (AMD EPYC).", "Together these used 32 vCPU-hours."]}}